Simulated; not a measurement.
{"formula": "Mn2ScTaO6", "space_group": "P2_1/c", "property": "lattice thermal conductivity", "of": {"temperature_K": 300}, "method": {"name": "harmonic phonons by finite displacements in r²SCAN+U", "program": "Our DFT code for the forces and phonopy 4.13 for the interpolation, with our own scripts for the force constants and sums", "known_error": "In our tests of r²SCAN, 11 of 136 crystals with a measured structure had an imaginary mode, and in 7 crystals whose lowest mode was at 20i to 73i cm⁻¹, VASP's lay within 9 cm⁻¹ of it."}, "notes": ["The values leave out spin–orbit coupling.", "The remaining notes are on the crystal's structure and ground state.", "In our tests on oxides of divalent Mn or Ni, the gap in r²SCAN with a U was mostly too narrow, by up to 1.8 eV.", "r²SCAN+U can choose the wrong magnetic order, or give one to a crystal that really has none."], "caution": "Some of these results are doubtful; see the notes after them.", "structure": {"cell": {"a": 5.305, "b": 5.488, "c": 9.391, "beta": 124.33}, "sites": [["Mn", "4e", 0.2554, 0.0458, 0.7479], ["Sc", "2a", 0, 0, 0], ["Ta", "2d", 0.5, 0, 0.5], ["O", "4e", 0.1371, 0.0607, 0.2582], ["O", "4e", 0.2489, 0.6792, 0.0603], ["O", "4e", 0.3965, 0.1937, 0.069]], "relaxed_in": "r²SCAN+U (U = 1.7 eV on Mn)", "starting_structure": "a calculated one from the Alexandria database"}, "values": {"conductivity_W_per_m_K": null}, "ground_state": {"method": "r²SCAN+U", "program": "our DFT code", "energy_above_hull_meV_per_atom": 25, "magnetic_order": "antiferromagnetic"}, "notes_on_the_results": {"notes": ["No conductivity was calculated, since the Boltzmann equation needs every phonon to be real.", "There are imaginary modes at 1 of the 8 wavevectors that were calculated. The lowest calculated mode is 46i cm⁻¹ at Γ. It has 65% of its kinetic energy on O, 22% on Mn and 11% on Ta. O moves furthest. So the crystal would distort at 0 K, unless zero-point motion prevents it. Heat can make such a structure stable, which harmonic phonons can't show.", "The remaining notes are on the crystal's structure and ground state.", "Another structure of this formula, one from our own calculations in space group R3, lies 23 meV per atom below the crystal."]}, "run_times": {"this_property": ["Our DFT code, r²SCAN+U single point, 145 runs (spin-polarised): from 15 s (20 atoms, 64 k-points) to 2.2 min (40 atoms, 32 k-points) on 16 vCPUs (Intel Xeon), summing to 2.2 h.", "Our DFT code, PBEsol+U single point (20 atoms, 36 k-points, spin-polarised): 13 s on 4 vCPUs (Intel Xeon).", "Our DFT code, PBEsol+U single point (20 atoms, 200 k-points, spin-polarised): 23 s on 16 vCPUs (Intel Xeon).", "Our DFT code, PBEsol+U relaxation (20 atoms, 36 k-points, spin-polarised, 5 steps): 13 s on 16 vCPUs (Intel Xeon).", "Our DFT code, PBEsol+U single point with band energies, 2 runs (20 atoms, 200 k-points, spin-polarised): 23 s (bands at 31 k-points) and 62 s (bands at 154 k-points) on 16 vCPUs (Intel Xeon).", "Our DFT code, PBEsol+U DFPT permittivity and Born charges with their ground state (20 atoms, 36 k-points, further k-points of its own for the field's response, spin-polarised): 64 s on 16 vCPUs (Intel Xeon).", "phonopy, phonon spectrum and thermal properties from given force constants (20 atoms): 18 s on 4 vCPUs (Intel Xeon).", "phonopy, phonon density of states from given force constants (20 atoms): 5 s on 4 vCPUs (Intel Xeon).", "Together these used 36 vCPU-hours."]}}